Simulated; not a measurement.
{"formula": "Fe2CoB2", "space_group": "Immm", "property": "Bader charges", "method": {"name": "r²SCAN, with Bader's analysis of the density", "program": "our DFT code", "known_error": "In our tests on over 100 crystals, our DFT code's and VASP's mean charges of an element differed by 0.01 e in the median, and by about 0.3 e at most, in perchlorates, where our DFT code's match a calculation with all the electrons."}, "notes": ["A Bader charge is not an oxidation state: in a salt it's usually smaller, and in an alloy it also counts how the atoms share the space.", "Our own script averages the atoms' charges, and gives any maximum of the density on a bond between two like atoms of a non-metal or metalloid to those atoms.", "Electrons between the atoms, as in an electride, count as an atom's unless the density has a maximum there.", "The remaining notes are on the crystal's structure and ground state.", "r²SCAN puts the magnetic metals Cr, Fe and Co too low in energy beside many of their compounds, so one that has been made can seem unstable, most of all where that element is among its competing phases.", "r²SCAN can give a metal moments that are too large, or that the real one lacks, and can choose the wrong order."], "values": {"mean_charges_e": {"Fe": 0.6, "Co": -0.14, "B": -0.53}, "mean_basin_volumes_Å3": {"Fe": 9.2, "Co": 9.8, "B": 7.7}}, "structure": {"cell": {"a": 3.057, "b": 4.369, "c": 6.496}, "sites": [["Fe", "4i", 0, 0, 0.2984], ["Co", "2b", 0, 0.5, 0.5], ["B", "4g", 0, 0.2987, 0]], "relaxed_in": "r²SCAN", "starting_structure": "a calculated one from the Alexandria database"}, "ground_state": {"method": "r²SCAN", "program": "our DFT code", "energy_above_hull_meV_per_atom": 89, "magnetic_order": "ferromagnetic"}, "run_times": {"this_property": ["Our DFT code, r²SCAN single point with Bader charges (5 atoms, 2,048 k-points, spin-polarised): 64 s on 4 vCPUs (AMD EPYC)."]}}